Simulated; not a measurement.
{"formula": "Cu2Sb", "space_group": "P4/nmm", "property": "relaxed structure and ground state", "method": {"name": "rev-vdW-DF2", "program": "VASP 6.6.1", "in_general": "The crystal is relaxed with density functional theory in VASP, a plane-wave PAW code, using rev-vdW-DF2, a nonlocal van der Waals functional, with spin. DFT starts from a learned potential's guess (PET-MAD or PET-OMat) where that lies near the starting structure, and from the starting structure too where the guess goes far. A few collinear magnetic orders are tried wherever a moment survives, and the relaxation keeps the starting symmetry unless such an order lowers it. All this is at 0 K, for perfectly ordered crystals, without zero-point energy, spin–orbit coupling or a Hubbard U. VASP gives the energies, forces and stresses, and our own optimiser moves the atoms and the cell, with the stress corrected for the finite cutoff."}, "values": {"volume_Å3_per_atom": 16.43, "density_g_per_cm3": 8.38, "formation_energy_eV_per_atom": 0.027, "band_gap_eV": 0.0, "magnetic_order": "none"}, "structure": {"origin_choice": 2, "cell": {"a": 4.009, "c": 6.134}, "sites": [["Cu", "2a", 0.75, 0.25, 0], ["Cu", "2c", 0.25, 0.25, 0.2644], ["Sb", "2c", 0.25, 0.25, 0.6982]], "relaxed_in": "rev-vdW-DF2", "starting_structure": "a measured one from the Crystallography Open Database", "before_relaxation": {"space_group": "P4/nmm", "origin_choice": 2, "cell": {"a": 4.001, "c": 6.104}, "sites": [["Cu", "2a", 0.75, 0.25, 0], ["Cu", "2c", 0.25, 0.25, 0.27], ["Sb", "2c", 0.25, 0.25, 0.7]]}}, "measured": ["Measured at an unlisted temperature: a = 4.001 Å and c = 6.104 Å (Zeitschrift für Kristallographie 171, 23, 1985; COD 9008317). The relaxed volume is 0.9% larger. In the measured cell, the relaxed fractional coordinates put every atom within 0.04 Å of its measured place."], "notes_on_the_results": {"notes": ["Relaxed Cu₂Sb: space group P4/nmm, 6 atoms in the primitive cell, 16.43 Å³ per atom, 8.38 g/cm³", "Neighbours: Cu1 has 8 Cu (4 at 2.58 and 4 at 2.83 Å) and 4 Sb at 2.73 Å [cuboctahedron]. Cu2 has 4 Cu at 2.58 Å and 5 Sb (1 at 2.66 and 4 at 2.84 Å). Sb has 9 Cu (1 at 2.66, 4 at 2.73 and 4 at 2.84 Å). The shortest Sb–Sb distance is 3.73 Å.", "Formation energy: 0.027 eV per atom, from fcc Cu (space group Fm-3m) and rhombohedral Sb (space group R-3m).", "Magnetism: no moments. No lower state came from starting with parallel spins.", "Band gap (rev-vdW-DF2): none, so it is a metal. The density of states at the Fermi level, averaged over about 0.1 eV, is 0.31 per eV per atom."]}, "run_times": {"this_calculation": ["VASP, rev-vdW-DF2 single point, 4 runs (6 atoms): from 34 s (75 k-points, spin-polarised, light settings) to 56 s (256 k-points, spin-polarised, light settings) on 16 vCPUs, summing to 3.1 min.", "The learned potential PET-OMat, finite-difference Hessian to precondition DFT's relaxation, 2 runs (6 atoms): 8 to 12 s each on 4 vCPUs (AMD EPYC).", "VASP, rev-vdW-DF2 relaxation, 2 runs (6 atoms): 1.9 min (192 k-points, 4 steps) and 2.4 min (490 k-points, 3 steps) on 16 vCPUs (AMD EPYC).", "VASP, rev-vdW-DF2 single point with band energies (6 atoms, 490 k-points, bands at 144 k-points): 97 s on 16 vCPUs (AMD EPYC).", "Together these used 2.4 vCPU-hours."]}}